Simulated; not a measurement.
{"formula": "ZrZnSi", "space_group": "P-6m2", "property": "Bader charges", "method": {"name": "r²SCAN, with Bader's analysis of the density", "program": "our DFT code", "known_error": "In our tests on over 100 crystals, our DFT code's and VASP's mean charges of an element differed by 0.01 e in the median, and by about 0.3 e at most, in perchlorates, where our DFT code's match a calculation with all the electrons."}, "notes": ["A Bader charge is not an oxidation state: in a salt it's usually smaller, and in an alloy it also counts how the atoms share the space.", "Our own script averages the atoms' charges, and gives any maximum of the density on a bond between two like atoms of a non-metal or metalloid to those atoms.", "Electrons between the atoms, as in an electride, count as an atom's unless the density has a maximum there."], "structure": {"cell": {"a": 3.974, "c": 3.639}, "sites": [["Zr", "1a", 0, 0, 0], ["Zn", "1d", "1/3", "2/3", 0.5], ["Si", "1f", "2/3", "1/3", 0.5]], "relaxed_in": "r²SCAN", "starting_structure": "a calculated one from the Alexandria database"}, "values": {"mean_charges_e": {"Zr": 1.51, "Zn": -0.61, "Si": -0.9}, "mean_basin_volumes_Å3": {"Zr": 14.9, "Zn": 15.8, "Si": 19.1}}, "ground_state": {"method": "r²SCAN", "program": "our DFT code", "energy_above_hull_meV_per_atom": 63, "magnetic_order": "none"}, "run_times": {"this_property": ["Our DFT code, r²SCAN single point with Bader charges (3 atoms, 5,202 k-points): 28 s on 4 vCPUs (Intel Xeon)."]}}